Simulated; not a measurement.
{"formula": "FeGa2Se4", "space_group": "I-4", "property": "surface energy and band edges", "of": {"face": "(0 0 1)", "termination": "half a plane of Ga, with 2 Se at 1.28 Å beneath it as cut"}, "method": {"name": "r²SCAN on a slab, with HSE06 for the band edges that are marked so", "program": "dft", "known_error": "Magnets with a gap are untested, and on ten faces of other crystals ionisation energies were on average 0.8 eV too low in r²SCAN and 0.4 eV off in HSE06, and up to 1.7 and 1.1 too low."}, "notes": ["The slab was started in the crystal's magnetic order, and no other was tried at the face.", "The band edges are the crystal's own, and leave out the face's states in the gap.", "The moments are sizes, for each element's outermost atoms, however deep those lie. Each is within a sphere whose radius is about 0.4 of its atom's shortest bond, so a change in that bond at the face changes the value by that alone.", "The cut leaves half of one plane on each side, and a face that ends in a whole plane can have very different values.", "The cut breaks 6.3 Ga–Se (2.42 Å) bonds per nm², for the two new faces together.", "The slab's atoms weren't shaken in DFT, so any distortion that orders the orbitals at the face may have been missed. In our tests with a U on six faces whose ions have a choice of orbitals, shaking lowered two surface energies, by 12 and 23%.", "The slab is bare and stoichiometric. A learned potential (PET-OMat) chose its cut and starting positions, from which r²SCAN relaxed it, with its middle held. A reconstruction may have been missed.", "The remaining notes are on the crystal's structure and ground state.", "r²SCAN can choose the wrong magnetic order, or give one to a crystal that really has none."], "caution": "Some of these results are doubtful; see the notes after them.", "values": {"surface_energy_J_per_m2": 0.63, "ionisation_energy_eV": 5.17, "electron_affinity_eV": 4.59, "ionisation_energy_hse06_eV": 6.3, "electron_affinity_hse06_eV": 3.77, "gap_at_face_eV": 0.28, "empty_surface_states_below_conduction_bottom_eV": 0.29, "tensile_surface_stress_averaged_over_directions_N_per_m": 1.2, "outer_atoms_move_out_from_slab_middle_A": {"Ga": 0.17}, "moment_within_spheres_of_topmost_atoms_μB": {"Fe": 3.56}, "their_moment_within_spheres_in_the_crystal_μB": {"Fe": 3.35}}, "structure": {"cell": {"a": 5.649, "c": 10.729}, "sites": [["Fe", "2a", 0, 0, 0], ["Ga", "2b", 0, 0, 0.5], ["Ga", "2c", 0, 0.5, 0.25], ["Se", "8g", 0.2454, 0.2602, 0.8691]], "relaxed_in": "r²SCAN", "starting_structure": "a calculated one from the Alexandria database", "slab": {"atoms": 84, "thickness_A": 16.1, "surface_cell": {"a": 11.3, "b": 11.3, "gamma": 90.0}}}, "ground_state": {"method": "r²SCAN", "program": "dft", "energy_above_hull_meV_per_atom": 11, "magnetic_order": "antiferromagnetic"}, "notes_on_the_results": {"notes": ["Relaxing moves Ga atoms by up to 1.1 Å, so the values are of a face that has rearranged, and may no longer end as it was cut.", "Another cut of this face, which the learned potential puts about as low or lower, wasn't calculated to the end or failed a check.", "The remaining notes are on the crystal's structure and ground state.", "Another structure of this formula, one from the Materials Project in space group P-42m, lies 7 meV per atom below the crystal.", "Without a U, the gap in r²SCAN of a compound with moments on an open d shell can be several times too narrow."]}, "run_times": {"this_property": ["The learned potential PET-OMat, first guess at the structure, which DFT may not use (14 atoms): 14 s on 4 vCPUs (AMD EPYC).", "The learned potential PET-OMat, screening and relaxations of candidate slabs, 5 runs (at most 96 atoms): from 46 s (1 face) to 6.9 min (13 faces) on 16 vCPUs, summing to 11 min.", "r²SCAN single point, 34 runs (spin-polarised): from 27 s (14 atoms, 105 k-points) to 69 min (42 atoms, 90 k-points, cell with vacuum) on 16 vCPUs, summing to 5.7 h.", "r²SCAN relaxation in a fixed cell, 8 runs (spin-polarised, cell with vacuum): from 2.2 min (56 atoms, 4 k-points, 5 steps) to 13 min (84 atoms, 4 k-points, 11 steps) on 16 vCPUs (Intel Xeon), summing to 50 min.", "r²SCAN single point with band energies, 3 runs (spin-polarised): from 73 s (14 atoms, 60 k-points, bands at 1 k-point) to 51 min (84 atoms, 9 k-points, bands at 14 k-points, cell with vacuum) on 16 vCPUs (Intel Xeon), summing to 64 min.", "r²SCAN single point with band energies (14 atoms, 24 k-points, bands at 1 k-point, spin-polarised): 56 s on 4 vCPUs (Intel Xeon).", "HSE06 single point with band energies (14 atoms, 24 k-points, bands at 4 k-points, spin-polarised): 2.1 min on 16 vCPUs (Intel Xeon).", "HSE06 single point, 3 runs (spin-polarised, cell with vacuum): from 8.0 min (28 atoms, 8 k-points) to 26 min (56 atoms, 4 k-points) on 16 vCPUs (Intel Xeon), summing to 49 min.", "Together these used 138 vCPU-hours.", "These runs were for 8 cuts of its faces together."]}}